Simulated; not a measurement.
{"formula": "NaPu2F7", "space_group": "R-3m", "property": "electric field gradients and quadrupole couplings", "method": {"name": "r²SCAN+U (U = 1 eV on Pu)", "program": "dft", "known_error": "In our tests on 74 crystals, none a known magnet or with a U, 83 quadrupole couplings lay typically 10% from the measured ones, but small ones can be far off, and in four salts with nearly degenerate d orbitals Fe's Mössbauer splittings were mostly 1.6 to 3 times too large."}, "notes": ["The gradients are for atoms at rest. Vzz is the tensor's principal value of largest size. A coupling is the size of eQVzz/h, for the isotope's tabulated quadrupole moment Q (Stone, IAEA, INDC(NDS)-0833, 2021). A site's number counts its element's sites in the structure's order.", "Spin–orbit coupling is left out, which can move the gradients at and beside Pu. In our tests it moved some heavy elements' by next to nothing, and Bi's in Bi₂Se₃ by over half.", "The gradients are those of the magnetic state, whose order, uneven filling of the orbitals or slight distortion can give a site a gradient or an asymmetry that the structure's symmetry forbids. Where it makes a site's atoms differ, the largest is given. An NQR line leaves out the hyperfine field of that order, which would split it.", "The remaining notes are on the crystal's structure and ground state.", "With spin–orbit coupling a gap in r²SCAN+U is usually too narrow, so it needn't be nearer the real one than the gap without.", "r²SCAN+U can choose the wrong magnetic order, or give one to a crystal that really has none."], "caution": "The crystal's structure or ground state is in some doubt; see the notes after the results.", "values": {"sites": {"Na": {"Vzz_1e21_V_per_m2": 0.39, "asymmetry": 0.0, "Vzz_axis": "along c (towards a neighbouring F)", "isotope": "23Na", "quadrupole_coupling_size_MHz": 0.984, "highest_NQR_line_MHz": 0.492}, "Pu": {"Vzz_1e21_V_per_m2": null}, "F1": {"Vzz_1e21_V_per_m2": 4.75, "asymmetry": 0.0}, "F2": {"Vzz_1e21_V_per_m2": -1.27, "asymmetry": 0.01}, "F3": {"Vzz_1e21_V_per_m2": -2.47, "asymmetry": 0.01}, "F4": {"Vzz_1e21_V_per_m2": 1.75, "asymmetry": 0.0}}}, "structure": {"cell": {"a": 4.125, "c": 32.248}, "sites": [["Na", "3a", 0, 0, 0], ["Pu", "6c", 0, 0, 0.4288], ["F", "3b", 0, 0, 0.5], ["F", "6c", 0, 0, 0.0775], ["F", "6c", 0, 0, 0.224], ["F", "6c", 0, 0, 0.3602]], "relaxed_in": "r²SCAN+U (U = 1 eV on Pu)", "starting_structure": "a calculated one from the Alexandria database"}, "ground_state": {"method": "r²SCAN+U", "program": "dft", "energy_above_hull_meV_per_atom": 64, "magnetic_order": "antiferromagnetic"}, "notes_on_the_results": {"notes": ["In 10²¹ V/m², Vzz comes out as −34.8 (asymmetry 0.00) at Pu. That isn't given as a value, since the f shell may be partly filled, and this calculation can't be relied on for which of its orbitals are filled.", "The remaining notes are on the crystal's structure and ground state.", "The ground state's moments on plutonium are the spins alone, without the orbital moments that spin–orbit coupling brings. The real moments on plutonium, and their order, may be quite different, or they may vanish.", "The electrons with a U may settle in several states, and this is the lowest that a search found in this cell."]}, "run_times": {"this_property": ["r²SCAN+U single point with electric field gradients (20 atoms, 196 k-points, spin-polarised): 44 s on 16 vCPUs (Intel Xeon)."]}}